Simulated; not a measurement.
{"material": "amorphous Si₅₈B₄₂ oxide", "nominal_atomic_percent": {"B": 15.05, "O": 64.16, "Si": 20.79}, "how_its_cells_were_made": "The learned potential PET-MAD-S 1.6 cooled 6 melts of about 101 atoms (starting temperature 4400 to 4500 K) at 120 K/ps, with its pressure corrected to DFT's, to 45% of their starting temperature, and then to 300 K in a few ps. VASP, in r²SCAN+rVV10 without spin, then relaxed each glass's atoms and volume at 0 K. Springs kept the hot anions from pairing. So fast a quench leaves more disorder than a real glass has, and the composition may really crystallise or unmix.", "cell": "Number 2 of 6. One cell's values scatter about the glass's.", "atoms_in_the_cell": {"B": 14, "O": 63, "Si": 21}, "structure": {"method": "A learned potential's quench, last relaxed in r²SCAN+rVV10 by our DFT code.", "cubic_cell_side_angstrom": 11.011, "positions_angstrom": {"B": [[9.94, 5.19, 4.82], [1.08, 3.97, 4.51], [2.09, 5.57, 8.68], [3.48, 5.34, 2.32], [8.32, 7.99, 7.38], [5.27, 9.38, 8.94], [4.54, 3.23, 1.27], [4.74, 8.91, 6.52], [7.09, 0.6, 1.42], [6.99, 10.36, 3.62], [0.03, 3.54, 2.34], [9.35, 1.57, 2.17], [4.54, 5.7, 9.24], [5.65, 3.67, 4.78]], "O": [[10.58, 10.57, 5.12], [8.17, 4.61, 7.7], [3.92, 10.4, 0.99], [2.1, 9.86, 4.81], [0.28, 5.06, 4.71], [0.3, 8.03, 4.98], [4.37, 10.34, 9.32], [0.7, 9.59, 0.81], [9.92, 2.8, 2.1], [3.92, 0.18, 3.54], [2.67, 8.67, 10.39], [10.76, 1.0, 0.12], [9.37, 6.38, 4.49], [0.89, 3.23, 3.38], [5.0, 7.87, 5.67], [10.92, 7.06, 2.51], [1.53, 4.45, 9.34], [4.5, 5.91, 3.02], [3.58, 4.14, 1.67], [0.21, 4.63, 1.54], [2.31, 6.02, 2.35], [9.34, 8.88, 7.53], [1.9, 0.79, 1.85], [6.55, 10.83, 2.41], [8.74, 10.4, 10.44], [5.09, 8.65, 7.82], [8.04, 7.09, 8.38], [1.11, 6.06, 7.83], [7.16, 0.24, 8.51], [6.71, 5.77, 1.59], [10.49, 11.0, 8.66], [10.6, 3.75, 7.48], [4.46, 3.01, 4.61], [6.54, 0.45, 0.16], [0.13, 8.55, 9.47], [6.31, 4.12, 3.66], [8.81, 1.9, 9.52], [2.05, 3.71, 5.42], [5.02, 5.96, 10.5], [9.39, 8.93, 3.46], [0.97, 6.88, 0.24], [5.34, 5.06, 8.33], [4.35, 10.14, 6.08], [7.51, 5.15, 10.21], [6.14, 3.94, 6.03], [9.18, 4.14, 5.29], [9.95, 5.48, 9.35], [2.1, 0.21, 10.34], [2.86, 1.21, 5.7], [6.39, 9.17, 9.72], [6.75, 6.67, 4.09], [8.11, 1.47, 1.61], [4.36, 1.92, 1.58], [8.47, 2.14, 6.94], [3.95, 3.12, 7.18], [5.64, 3.62, 0.53], [6.42, 9.24, 4.1], [3.3, 6.1, 8.87], [8.02, 10.97, 4.31], [10.0, 0.49, 2.73], [7.6, 8.04, 6.21], [0.87, 9.46, 7.12], [6.33, 2.66, 8.38]], "Si": [[9.52, 10.5, 3.92], [10.25, 7.6, 3.85], [3.34, 10.84, 5.01], [7.67, 1.77, 8.32], [8.38, 5.62, 8.95], [3.32, 10.16, 10.51], [9.11, 3.63, 6.82], [6.49, 7.93, 5.04], [7.18, 10.55, 10.0], [0.86, 6.1, 1.65], [3.31, 2.75, 5.74], [1.06, 0.17, 0.6], [3.53, 0.6, 2.02], [6.24, 5.11, 0.19], [0.17, 4.86, 8.51], [9.72, 0.61, 9.94], [10.69, 9.45, 8.22], [6.1, 5.62, 3.08], [0.72, 9.49, 5.53], [1.1, 8.4, 10.75], [5.45, 3.69, 7.49]]}}, "density": {"method": "The volume that VASP's r²SCAN+rVV10 gave after the learned potential's quench.", "known_error": "It was 4% from the measured density (root mean square) in 45 oxide glasses and dense films.", "g_per_cm3": 2.18}, "thermal_conductivity": {"method": "Calculated by the harmonic theory of Allen and Feldman, in r²SCAN+rVV10 without spin, by our plane-wave PAW DFT code. That relaxed the cell's atoms again at its volume, to 0.003 eV/Å, and found its force constants by perturbation theory, at 500 eV and Γ. They were interpolated to 4×4×4 wavevectors, with the long-ranged forces of the Born charges. A mode's diffusivity sums its couplings to the others by the heat flux, and we gave that sum's delta function a Gaussian's standard deviation of 1.8 meV, which is four spacings of the lower half of the modes. The modes have Bose–Einstein statistics, and the structure is frozen at every temperature. Anharmonicity, the long free paths of sound waves, any electrons' heat and a film's interfaces are left out.", "known_error": "It usually reads low, and it failed its check on films. For about 55 bulk oxide glasses at room temperature, it gave a median 0.8 of the measured value, and 0.65 to 1.1 for eight in ten. About a quarter of those were measured as diffusivities, which we multiplied by our own heat capacities. For 19 oxide and nitride films the median was 0.8 too, but that range was 0.5 to 1.6, and it predicted the changes between one laboratory's films no better than assuming none. In–Zn and In–Ga–Zn oxides read 0.45 to 0.75, and no oxide of Hf or Zr could be checked. Other temperatures are nearly unchecked, and the cold values can be much lower still, as Si₃N₄'s was at 100 K.", "at_300_k_w_per_m_k": 0.72, "along_x_y_and_z_at_300_k_w_per_m_k": [0.762, 0.646, 0.754], "by_temperature_w_per_m_k": {"100 K": 0.355, "150 K": 0.484, "200 K": 0.582, "250 K": 0.658, "300 K": 0.72, "400 K": 0.813, "500 K": 0.877, "600 K": 0.921}}, "dielectric_response": {"method": "Perturbation theory in r²SCAN+rVV10 by our DFT code, on a shifted 2×2×2 mesh, with the ions' part from the harmonic modes at Γ. One soft mode can dominate that part in a cell.", "known_error": "These weren't themselves checked against measurements. In 356 oxide cells both constants were a median 2% above those of a method in VASP, whose static constant erred by about 25% against measured oxides. That one was 1.6 to 1.8 times too high for five of nine films with much La or Zr, and only 0.4 to 0.6 of the four highest measured constants, those of Nb₂O₅, SrTa₂O₆, LaLuO₃ and a bismuth borate.", "electronic_dielectric_constant": 2.19, "static_dielectric_constant": 3.67, "mean_born_charges_e": {"B": 2.25, "O": -1.56, "Si": 3.17}}, "run_times": ["r²SCAN+rVV10 relaxation, perturbation theory with a field and Allen–Feldman sums in our DFT code (98 atoms): 328 s on 16 vCPUs (AMD EPYC)."]}